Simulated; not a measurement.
{"formula": "InTaF6", "space_group": "P1", "property": "electronic permittivity and Born charges", "method": {"name": "HSE06 perturbation theory, with the ions held, on the structure from r²SCAN", "program": "dft", "known_error": "In our tests of HSE06 on 19 crystals without moments, the electronic permittivity was typically 2% from the measured one, and at worst 35% too low."}, "notes": ["The indices and the reflectance, at normal incidence, hold well below the gap and above the vibrations, and the polarisability is by Clausius and Mossotti's relation. A single permittivity is a mean over directions, and the single index and the reflectance follow from the mean electronic permittivity. The principal indices are listed lowest first, and the birefringence is their spread.", "Tensors have x along a and y in the plane of a and b, and a Born tensor is that of the atom at its site's listed position, with a row for each direction of the field. An element's sites are numbered in the structure's order.", "The structure's stability wasn't tested in HSE06.", "The values leave out spin–orbit coupling.", "The remaining notes are on the crystal's structure and ground state.", "The gap of a halide in r²SCAN is typically 25 to 35% too narrow, by our tests.", "With spin–orbit coupling a gap in r²SCAN is usually too narrow, so it needn't be nearer the real one than the gap without."], "values": {"electronic_permittivity": 2.58, "refractive_index": 1.61, "principal_refractive_indices": [1.596, 1.597, 1.622], "birefringence": 0.026, "reflectance_below_the_gap": 0.054, "electronic_polarisability_Å3_per_formula_unit": 10.7, "electronic_permittivity_tensor": [[2.57, 0.02, 0.03], [0.02, 2.58, 0.03], [0.03, 0.03, 2.58]], "born_charges_e": [{"site": "In", "mean": 1.8, "tensor": [[1.83, -0.08, -0.19], [-0.18, 1.81, -0.12], [-0.1, -0.19, 1.77]]}, {"site": "Ta", "mean": 5.61, "tensor": [[5.57, 0.04, 0.32], [0.32, 5.61, 0.11], [0.08, 0.33, 5.65]]}, {"site": "F1", "mean": -1.21, "tensor": [[-1.52, -0.7, 0.22], [-0.74, -1.18, 0.17], [0.22, 0.12, -0.94]]}, {"site": "F2", "mean": -1.24, "tensor": [[-1.09, 0.37, -0.68], [0.31, -1.08, 0.42], [-0.62, 0.43, -1.55]]}, {"site": "F3", "mean": -1.21, "tensor": [[-1.07, 0.39, 0.27], [0.38, -1.41, -0.62], [0.32, -0.68, -1.16]]}, {"site": "F4", "mean": -1.25, "tensor": [[-1.17, 0.45, 0.34], [0.46, -1.47, -0.67], [0.39, -0.67, -1.12]]}, {"site": "F5", "mean": -1.23, "tensor": [[-1.02, 0.26, -0.66], [0.21, -1.04, 0.34], [-0.65, 0.35, -1.63]]}, {"site": "F6", "mean": -1.26, "tensor": [[-1.53, -0.73, 0.37], [-0.77, -1.23, 0.37], [0.36, 0.31, -1.03]]}]}, "structure": {"cell": {"a": 5.101, "b": 5.101, "c": 5.106, "alpha": 95.93, "beta": 95.88, "gamma": 95.68}, "sites": [["In", "1a", 0, 0, 0], ["Ta", "1a", 0.5097, 0.5145, 0.4759], ["F", "1a", 0.1985, 0.3135, 0.5531], ["F", "1a", 0.3128, 0.6034, 0.1644], ["F", "1a", 0.4264, 0.8262, 0.6745], ["F", "1a", 0.597, 0.2031, 0.2762], ["F", "1a", 0.7113, 0.4345, 0.787], ["F", "1a", 0.8211, 0.7119, 0.3859]], "relaxed_in": "r²SCAN", "starting_structure": "a guess, made by putting other elements into another crystal's structure, and relaxing or resizing it with learned potentials"}, "ground_state": {"method": "r²SCAN", "program": "dft", "energy_above_hull_meV_per_atom": 0, "magnetic_order": "none"}, "run_times": {"this_property": ["HSE06 single point (8 atoms, 3×3×3 k-mesh): 9 s on 16 vCPUs (AMD EPYC).", "HSE06 DFPT permittivity and Born charges with their ground state (8 atoms, 3×3×3 k-mesh, further k-points of its own for the field's response): 37 s on 16 vCPUs (AMD EPYC).", "Together these used 12 vCPU-minutes."]}}